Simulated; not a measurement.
{"material": "amorphous SiO₂/largely crystalline HfO₂ with an oxide layer of 75% Ba and 25% Mg", "family": "dipole layers between amorphous silica and largely crystalline hafnia", "design": {"dopant": "Ba", "codopant": "Mg", "share": 25}, "added_cations_1e14_per_cm2": {"Ba": 5.44, "Mg": 1.81}, "method": "Learned potentials made this structure. NEP89 quenched the two films, and PET-MAD relaxed them, and then, with every mass set to 25 u, melted the middle of the stack at 5000 K, held it at 3200 K for 4.5 ps, cooled it to 1400 K in 9 ps and then to 100 K, and relaxed it. r²SCAN at 500 eV (PAW, Γ point, dipole correction) then relaxed it for up to 12 steps, towards 0.12 eV/Å. Atoms tagged 0 stayed where the potentials put them, and those tagged 2 moved as one body. The undoped stacks' and crystalline oxides' values were calculated beforehand in the DFT code, with the same PAW files. A threshold shift is the vacuum step of a blank, which is the same stack with a layer of HfO₂, less this stack's.", "check_against_measurements": "This method missed its check: for six elements, differences between mean shifts were 0.32 V off, where 0.25 was allowed and predicting no change gives 0.44. That supports a large change's direction, and not its size. The other quantities are unchecked. No measured shift was compared for Ba.", "limits": "There is no silicon channel, gate metal or fixed charge, and the layer was put at the interface by hand. The potentials have no explicit long-range electrostatics. PET-MAD's energies favour large dipoles more than r²SCAN's do, so it probably exaggerates differences between layers. The slab's free faces can set its gap. The melt's height is fixed by an assumed volume for each oxide, which the added thickness mostly repeats.", "note": "This is one small glass. Its step scatters from glass to glass by 0.6 to 1.2 V, depending on the layer, so only the mean of many is a prediction. A state's shares are as the DFT code divides it among the atoms, and another division would give other shares.", "zero_of_the_shifts": "The blank only adds HfO₂ to HfO₂, which should shift nothing, yet its vacuum step lies 0.26 ± 0.05 V from that of the stack with no layer, for an unknown cause. So the zero of these shifts is unsure by about that much, and those from the blank were mostly more negative than the measured ones.", "threshold_shift_of_all_cells_V": {"mean": -1.314, "standard_error": 0.082, "cells": 126, "mean_from_the_stack_with_no_layer": -1.048}, "r2SCAN": {"vacuum_step_hafnia_less_silica_eV": 0.143, "slab_gap_eV": 3.786, "highest_filled_state_shares": {"Si": 0.04, "O": 0.95, "Hf": 0.0, "Ba": 0.02, "Mg": 0.0}, "lowest_empty_state_shares": {"Si": 0.21, "O": 0.68, "Hf": 0.0, "Ba": 0.04, "Mg": 0.06}, "threshold_shift_V": -1.837, "largest_force_left_eV_per_angstrom": 0.107, "dopants": {"Ba": {"effective_coordination_number": 5.35, "oxygen_bond_angstrom": 2.715, "share_of_its_oxygens_on_Si": 0.62, "share_of_its_oxygens_on_Hf": 0.48}, "Mg": {"effective_coordination_number": 3.53, "oxygen_bond_angstrom": 1.964, "share_of_its_oxygens_on_Si": 0.75, "share_of_its_oxygens_on_Hf": 0.38}}, "Si_O_Si_bridges": 41, "oxygens_on_one_Si": 14, "O_O_bonds": 0}, "structure_from_the_learned_potentials": {"cell_angstrom": [10.5, 10.5, 29.0], "elements": "Si O O O O O Si O O O O O Si Si O Si O O O Si O O O Si O Si Si Si O O Si Si O Si Si Si O O O Si Si O Si O O Si O O O O O Si O Si O O O O Si O Si O Si O O O O O O O O O O O O O O O Hf Hf O O O O O Hf Hf Hf Hf O O O O O O O Hf O Hf Hf O Hf O Hf Hf O O O O O Hf O O O O O O Hf O O O Hf O O Hf Hf O Hf O O Hf O Hf Hf O Hf O O O O O O Hf Hf O Ba Ba O O O O Ba Mg Mg Ba O O Ba O Ba", "tags": "1101111100111111100001001000011101100010000010000010101010100010111001111112221212212121112122112122222122211121121221121211111222122122111222111111111111111111", "positions_angstrom": [[0.577, 1.686, 11.298], [2.041, 8.031, 11.973], [5.498, 1.942, 7.609], [5.534, 7.706, 11.474], [8.056, 3.013, 14.66], [4.735, 5.671, 10.104], [3.371, 6.229, 9.394], [0.339, 3.124, 14.936], [8.62, 5.064, 6.51], [3.021, 6.167, 7.816], [6.454, 1.355, 10.891], [1.399, 5.42, 12.668], [4.838, 8.57, 10.282], [7.908, 1.498, 15.252], [3.516, 7.86, 9.652], [6.996, 9.246, 14.939], [6.288, 5.246, 12.312], [2.45, 4.68, 5.606], [6.457, 4.384, 7.838], [3.416, 8.642, 6.07], [3.221, 0.674, 7.249], [8.516, 6.118, 8.875], [1.993, 8.897, 6.866], [6.089, 3.212, 6.787], [9.032, 7.161, 18.239], [8.752, 9.887, 7.132], [2.376, 6.126, 6.301], [6.188, 8.374, 7.621], [5.011, 3.895, 5.784], [3.955, 1.677, 9.721], [2.352, 6.818, 12.936], [4.864, 1.173, 11.028], [9.232, 0.253, 5.832], [9.776, 6.698, 9.756], [1.164, 4.772, 11.172], [0.744, 7.982, 7.393], [3.233, 3.182, 7.602], [9.786, 8.64, 7.304], [0.664, 7.398, 8.949], [7.53, 5.58, 7.625], [8.826, 3.444, 6.411], [0.48, 1.343, 7.449], [0.002, 1.269, 5.89], [3.533, 9.895, 5.04], [2.241, 5.418, 10.182], [3.462, 3.5, 6.003], [7.404, 2.807, 5.939], [4.726, 8.61, 7.004], [8.807, 0.345, 8.451], [3.287, 2.171, 5.096], [5.513, 8.66, 14.745], [3.953, 1.818, 8.151], [4.241, 1.607, 12.403], [2.821, 0.724, 5.643], [10.214, 1.694, 12.708], [9.991, 2.781, 5.483], [4.558, 9.995, 10.922], [9.069, 2.975, 7.953], [5.157, 6.1, 11.673], [6.768, 6.92, 7.203], [9.789, 1.638, 8.51], [0.836, 6.633, 6.463], [0.185, 1.616, 14.33], [7.237, 9.408, 6.958], [1.246, 0.269, 11.065], [9.983, 1.914, 10.082], [1.311, 3.17, 11.276], [3.229, 7.18, 5.389], [1.272, 0.677, 5.129], [10.239, 5.342, 10.592], [7.558, 9.046, 16.476], [6.069, 8.659, 9.202], [2.582, 5.025, 16.056], [0.911, 5.301, 19.812], [6.526, 7.43, 18.89], [10.076, 5.352, 23.911], [2.019, 5.358, 23.95], [7.587, 3.61, 22.142], [9.165, 4.184, 16.132], [0.871, 0.102, 23.531], [1.125, 8.798, 20.182], [10.114, 3.602, 21.953], [2.02, 8.851, 23.95], [6.612, 10.284, 19.229], [4.821, 5.364, 23.892], [10.468, 0.101, 19.739], [3.452, 8.856, 22.416], [10.207, 3.636, 19.671], [2.043, 5.35, 17.895], [0.299, 4.142, 17.594], [4.822, 1.863, 23.894], [9.014, 8.831, 20.252], [10.113, 7.104, 21.954], [4.862, 7.108, 21.933], [0.765, 1.948, 19.472], [9.025, 0.137, 18.328], [8.704, 5.36, 22.438], [3.904, 8.805, 20.216], [8.704, 1.86, 22.438], [0.872, 7.104, 23.532], [7.589, 7.112, 22.142], [6.112, 0.112, 23.525], [4.821, 8.861, 23.89], [2.409, 8.779, 18.614], [0.873, 3.603, 23.532], [2.333, 0.104, 22.132], [4.861, 3.607, 21.937], [1.04, 10.089, 18.002], [1.124, 7.252, 18.031], [3.587, 5.403, 20.379], [6.114, 3.611, 23.525], [9.434, 0.872, 15.115], [3.711, 10.333, 18.119], [7.261, 5.361, 23.955], [3.555, 1.81, 20.354], [2.336, 3.607, 22.135], [10.076, 8.86, 23.91], [7.878, 8.908, 18.459], [7.521, 5.276, 16.647], [2.023, 1.853, 23.95], [7.457, 1.718, 16.763], [6.114, 7.111, 23.522], [8.889, 5.45, 20.268], [5.779, 2.148, 19.215], [4.811, 6.894, 19.786], [7.645, 5.602, 18.598], [2.106, 7.157, 14.464], [3.453, 1.856, 22.418], [7.264, 1.863, 23.96], [7.585, 0.113, 22.144], [4.472, 3.591, 19.809], [7.261, 8.863, 23.956], [3.452, 5.359, 22.418], [4.741, 0.281, 19.725], [2.333, 7.107, 22.131], [8.703, 8.862, 22.436], [8.874, 1.852, 20.34], [3.656, 7.006, 18.143], [9.965, 5.67, 15.268], [4.86, 0.11, 21.937], [10.081, 1.853, 23.906], [10.112, 0.1, 21.951], [10.391, 7.098, 19.807], [7.652, 1.653, 18.719], [3.242, 3.777, 18.324], [4.896, 6.278, 15.509], [10.206, 8.252, 15.626], [8.142, 8.675, 13.96], [6.921, 0.41, 14.536], [9.542, 7.983, 10.69], [8.488, 3.602, 18.431], [3.475, 10.058, 13.571], [1.205, 5.011, 14.718], [0.907, 8.874, 10.744], [2.039, 1.804, 17.118], [3.863, 6.185, 12.693], [5.884, 5.047, 19.372], [7.693, 3.308, 11.998], [1.468, 0.716, 14.608], [7.732, 9.571, 11.668]]}, "structure_after_r2SCAN": {"cell_angstrom": [10.5, 10.5, 29.0], "elements": "Si O O O O O Si O O O O O Si Si O Si O O O Si O O O Si O Si Si Si O O Si Si O Si Si Si O O O Si Si O Si O O Si O O O O O Si O Si O O O O Si O Si O Si O O O O O O O O O O O O O O O Hf Hf O O O O O Hf Hf Hf Hf O O O O O O O Hf O Hf Hf O Hf O Hf Hf O O O O O Hf O O O O O O Hf O O O Hf O O Hf Hf O Hf O O Hf O Hf Hf O Hf O O O O O O Hf Hf O Ba Ba O O O O Ba Mg Mg Ba O O Ba O Ba", "tags": "1101111100111111100001001000011101100010000010000010101010100010111001111112221212212121112122112122222122211121121221121211111222122122111222111111111111111111", "positions_angstrom": [[0.555, 1.588, 11.236], [1.923, 7.866, 11.941], [5.498, 1.942, 7.609], [5.443, 7.651, 11.49], [7.767, 2.604, 14.381], [4.689, 5.629, 10.093], [3.324, 6.19, 9.408], [0.028, 2.638, 14.869], [8.62, 5.064, 6.51], [3.021, 6.167, 7.816], [6.314, 1.373, 11.032], [1.301, 5.312, 12.693], [4.795, 8.524, 10.287], [7.6, 1.097, 14.981], [3.462, 7.822, 9.661], [6.705, 8.822, 14.764], [6.227, 5.172, 12.274], [2.45, 4.68, 5.606], [6.457, 4.384, 7.838], [3.416, 8.642, 6.07], [3.221, 0.674, 7.249], [8.497, 6.091, 8.881], [1.993, 8.897, 6.866], [6.089, 3.212, 6.787], [8.637, 6.741, 18.047], [8.752, 9.887, 7.132], [2.376, 6.126, 6.301], [6.188, 8.374, 7.621], [5.011, 3.895, 5.784], [3.923, 1.664, 9.715], [2.263, 6.71, 12.974], [4.724, 1.137, 11.09], [9.232, 0.253, 5.832], [9.758, 6.666, 9.762], [1.125, 4.701, 11.17], [0.744, 7.982, 7.393], [3.233, 3.182, 7.602], [9.786, 8.64, 7.304], [0.642, 7.37, 8.939], [7.53, 5.58, 7.625], [8.826, 3.444, 6.411], [0.48, 1.343, 7.449], [0.002, 1.269, 5.89], [3.533, 9.895, 5.04], [2.197, 5.317, 10.152], [3.462, 3.5, 6.003], [7.404, 2.807, 5.939], [4.726, 8.61, 7.004], [8.807, 0.345, 8.451], [3.287, 2.171, 5.096], [5.222, 8.25, 14.626], [3.953, 1.818, 8.151], [3.944, 1.498, 12.402], [2.821, 0.724, 5.643], [10.095, 1.414, 12.554], [9.991, 2.781, 5.483], [4.517, 9.954, 10.902], [9.069, 2.975, 7.953], [5.082, 6.039, 11.684], [6.768, 6.92, 7.203], [9.789, 1.638, 8.51], [0.836, 6.633, 6.463], [-0.079, 1.173, 14.18], [7.237, 9.408, 6.958], [1.235, 0.209, 10.863], [9.968, 1.946, 10.055], [1.238, 3.096, 11.345], [3.229, 7.18, 5.389], [1.272, 0.677, 5.129], [10.215, 5.292, 10.569], [7.276, 8.659, 16.286], [6.039, 8.612, 9.208], [2.15, 4.746, 15.872], [0.505, 4.89, 19.628], [6.099, 7.011, 18.63], [9.662, 4.933, 23.704], [1.604, 4.939, 23.743], [7.173, 3.191, 21.935], [8.78, 3.744, 15.981], [0.456, -0.316, 23.324], [0.725, 8.386, 19.997], [9.699, 3.183, 21.746], [1.606, 8.432, 23.743], [6.219, 9.88, 19.014], [4.406, 4.945, 23.685], [10.059, -0.318, 19.554], [3.037, 8.438, 22.208], [9.798, 3.225, 19.494], [1.669, 4.958, 17.743], [-0.088, 3.733, 17.421], [4.408, 1.444, 23.686], [8.603, 8.412, 20.054], [9.698, 6.685, 21.747], [4.447, 6.69, 21.726], [0.354, 1.532, 19.31], [8.63, -0.283, 18.138], [8.29, 4.941, 22.231], [3.497, 8.392, 20.013], [8.289, 1.441, 22.231], [0.457, 6.686, 23.325], [7.175, 6.693, 21.935], [5.698, -0.307, 23.318], [4.406, 8.442, 23.682], [2.009, 8.365, 18.427], [0.458, 3.184, 23.326], [1.918, -0.315, 21.925], [4.446, 3.188, 21.73], [0.638, 9.672, 17.818], [0.718, 6.842, 17.854], [3.174, 4.983, 20.153], [5.699, 3.192, 23.318], [9.087, 0.4, 14.754], [3.33, 9.9, 17.911], [6.846, 4.943, 23.748], [3.166, 1.399, 20.131], [1.921, 3.188, 21.928], [9.662, 8.441, 23.703], [7.48, 8.487, 18.278], [7.149, 4.843, 16.458], [1.608, 1.434, 23.743], [7.255, 1.382, 16.51], [5.699, 6.692, 23.315], [8.481, 5.036, 20.072], [5.368, 1.726, 18.927], [4.416, 6.473, 19.6], [7.248, 5.19, 18.409], [2.107, 7.176, 14.473], [3.038, 1.437, 22.211], [6.849, 1.444, 23.753], [7.171, -0.306, 21.936], [4.093, 3.171, 19.593], [6.846, 8.444, 23.749], [3.037, 4.94, 22.211], [4.35, -0.136, 19.52], [1.918, 6.688, 21.924], [8.289, 8.443, 22.229], [8.444, 1.44, 20.129], [3.254, 6.59, 17.962], [9.599, 5.184, 15.03], [4.446, -0.309, 21.73], [9.666, 1.435, 23.699], [9.697, -0.319, 21.744], [9.99, 6.684, 19.623], [7.264, 1.24, 18.493], [2.904, 3.385, 18.074], [4.531, 5.951, 15.503], [9.904, 7.796, 15.502], [7.85, 8.276, 13.776], [6.572, -0.002, 14.339], [9.51, 7.948, 10.683], [8.096, 3.199, 18.246], [3.38, 9.826, 13.589], [0.831, 4.451, 14.549], [0.89, 8.806, 10.702], [1.676, 1.383, 17.005], [3.754, 6.051, 12.655], [5.502, 4.645, 19.217], [7.719, 3.326, 11.861], [1.187, 0.27, 14.482], [7.696, 9.57, 11.689]]}, "run_times": ["melt and quench of 2 cells with the learned potential PET-MAD, 64 runs (160 atoms): 1,938 to 5,224 s each on 4 vCPUs (AMD EPYC, Intel Xeon).", "r²SCAN relaxation, 127 runs (160 atoms): 118 to 1,087 s each on 16 vCPUs (AMD EPYC, Intel Xeon).", "HSE06 single point, 4 runs (160 atoms): 480 to 941 s each on 16 vCPUs (AMD EPYC, Intel Xeon)."]}